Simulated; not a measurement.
{"formula": "PbS", "space_group": "I4/mmm", "property": "refractive index and optical absorption", "method": {"name": "r²SCAN+rVV10 by independent particles, moved to HSE06's gap, without excitons, local fields, phonons or spin–orbit coupling", "program": "dft", "known_error": "In our tests on 54 crystals with direct gaps over 1.2 eV, it missed the refractive index measured below the gap by 3% on average, while Abbe numbers were about a quarter too high, and absorption near the edge was often only half the measured."}, "notes": ["Local fields would lower the index and the absorption most for light polarised perpendicular to its layers. In our tests on four layered semiconductors, that index less the one within the layers was 0.2 to 0.6 too high, so a large birefringence may be half the real one, and a small one many times too small or of the wrong sign. If p, d or f levels of Pb form a band edge, spin–orbit coupling mixes them, which can shrink the spread between polarisations.", "The onsets share the error of HSE06's gap. In our tests on 150 semiconductors to which it gave 1 to 4 eV, HSE06 missed the measured gap by 0.3 eV on average, and was up to about 1 eV too narrow in ionic ones.", "Coordinates of k are in the reciprocal axes of the conventional cell.", "The remaining notes are on the crystal's structure and ground state.", "With spin–orbit coupling a gap in r²SCAN+rVV10 is usually too narrow, so it needn't be nearer the real one than the gap without."], "caution": "Some of these results are doubtful; see the notes after them.", "structure": {"cell": {"a": 4.184, "c": 13.014}, "sites": [["Pb", "4e", 0, 0, 0.1404], ["S", "4e", 0, 0, 0.3455]], "relaxed_in": "r²SCAN+rVV10", "starting_structure": "a calculated one from the Alexandria database"}, "values": {"refractive_index_at_long_wavelengths": 3.19, "electronic_permittivity": 10.2, "refractive_index_at_589_nm": 4.02, "refractive_index_at_589_nm_by_polarisation": {"across c": 4.28, "along c": 3.45}, "birefringence_at_long_wavelengths": 0.434, "birefringence_at_589_nm": 0.827, "abbe_number": null, "onset_of_direct_absorption_at_1_per_μm_eV": 2.03, "onset_above_band_gap_eV": 0.87, "onset_of_direct_absorption_at_10_per_μm_eV": 2.47, "direct_absorption_at_589_nm_per_μm": 3.6, "efficiency_of_an_ideal_solar_cell_0.5_μm_thick_by_direct_absorption_percent": 10.6}, "measured": ["Measured on PbS (Fm-3m): electronic permittivity 17 (infrared refractive index).", "Measured on PbS (NaCl type, Fm-3m): electronic permittivity 18.4 (77 K).", "Measured on PbS (cubic, Fm-3m): electronic permittivity 17.2.", "Measured on PbS (Fm-3m): refractive index 3.91 (average index).", "Measured on PbS (Fm-3m): refractive index 4.19 (at 6000 nm).", "Measured on PbS (Fm-3m): refractive index 4.29 (at 619.9 nm).", "Measured on PbS (Fm-3m): refractive index 4.3 (at 632 nm, 298 K).", "Measured on PbS (Fm-3m): refractive index 4.1.", "Measured on PbS (galena, Fm-3m): refractive index 4.3 (single crystal, absorbing crystal).", "Measured on PbS (Fm-3m): refractive index 4.1 (bulk)."], "ground_state": {"method": "r²SCAN+rVV10", "program": "dft", "energy_above_hull_meV_per_atom": 78, "magnetic_order": "none"}, "notes_on_the_results": {"notes": ["Every transition is moved up by 0.31 eV, which makes the least direct gap 2.03 eV, as in HSE06. The band gap in HSE06 is 1.16 eV, and without phonons nothing is absorbed between the two.", "The transition across r²SCAN+rVV10's least direct gap, at a point near k = (0.43, 0, 0.21), is allowed: its Kane energy 2|p|²/m is 1.26 eV, as a mean over polarisations (1.9 across c and 0.00 along c).", "Some polarisation reaches 1 per μm at 2.03 eV, and at 2.12 eV all of them do, a spread of 0.09 eV. By axis, it is first reached at 2.03 eV across c and 2.12 eV along c.", "Up to 9 eV, the mean ε₂, smoothed by 0.1 eV, has peaks of 23 at 4.0 eV and 4.1 at 8.0 eV.", "Light of 589 nm lies above the direct gap, so the index there is the real part of a complex one, which we haven't tested and which can change fast with the wavelength. The mean index rises by 0.6608 from 656 to 486 nm, for an Abbe number of 4.6, which doesn't count, since the crystal absorbs at or near those wavelengths.", "Sunlight (AM1.5G) offers 41.9 mA/cm² above the band gap of 1.16 eV, of which a film 500 nm thick on a mirror, with no reflection at its front, absorbs 13.8 by direct transitions. With only the radiative loss of a perfect absorber with that gap, a film's efficiency would be 10.6%. With so indirect a gap a real film also absorbs with a phonon's help, as silicon does, and could be far more efficient.", "Spin–orbit coupling, which is left out, narrows the least direct gap by 0.38 eV, and may move the onsets by as much. The absorption at 589 nm could then be much stronger. A solar cell's efficiency could be far from this one.", "The remaining notes are on the crystal's structure and ground state.", "The crystal lies 78 meV per atom above another structure of this formula, a measured one (COD 9013402) in space group Fm-3m.", "Spin–orbit coupling narrows the gap in r²SCAN+rVV10 little, if at all. In our tests on such compounds of Pb, Bi or Po, that gap was typically 20 to 30% narrower than HSE06's, which may itself be too wide."]}, "run_times": {"this_property": ["HSE06 single point with band energies (4 atoms, 147 k-points, bands at 10 k-points): 14 s on 16 vCPUs (AMD EPYC).", "r²SCAN+rVV10 single point with independent-particle optics (4 atoms, 288 k-points, 144-point k-mesh for the optics, 41 bands, k·p interpolation between the k-points): 13 s on 4 vCPUs (AMD EPYC).", "r²SCAN+rVV10 single point with independent-particle optics (4 atoms, 288 k-points, 1 k-point for the optics, 9 empty bands): 9 s on 4 vCPUs (AMD EPYC).", "Together these used 5.2 vCPU-minutes."]}}